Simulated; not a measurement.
{"formula": "C6HOF5", "space_group": "P2_1/c", "property": "relaxed structure and formation energy", "method": {"name": "r²SCAN+rVV10", "program": "dft", "known_error": "On molecular and organic crystals with hydrogen in our tests, none with a Hubbard U, it put 14 formation energies 0.1 eV per atom below their measured enthalpies, and made volumes 5% too small, on average. Its competing phases and elements may have used any of our builds. Put on one zero, their energies agreed within 0.13 meV per atom in nine of ten, but about one magnetic run in fifty ended in another state."}, "notes": ["A learned potential took the relaxation's first steps, and DFT finished it. No distortion of lower symmetry was looked for, except any that an order of spins or orbitals brings, so the crystal may be unstable against one.", "The hull is built from a list of measured and predicted phases of these elements, in the same method. Most of those were relaxed by a learned potential and then loosely by DFT, which in a few left the potential's cell as it was.", "The cohesive energy is relative to free atoms, and not to free molecules.", "A label such as C1 counts that element's sites, in the structure's order.", "The formation energy is relative to graphite, H₂ molecules, O₂ molecules and F₂ molecules.", "Another structure of this formula may hold other molecules, as an isomer does, and then isn't a form of the same compound.", "In a crystal of molecules, the gap in r²SCAN+rVV10 was typically 35 to 45% narrower than by G₀W₀ in our tests."], "values": {"formation_energy_eV_per_atom": -0.868, "energy_above_hull_meV_per_atom": 333, "cohesive_energy_eV_per_atom": 5.17, "band_gap_eV": 3.4, "gap_is_direct": false, "least_direct_gap_eV": 3.5, "density_g_per_cm3": 2.18, "volume_Å3_per_atom": 10.76, "magnetic_order": "none", "dimensions_of_bonding": 0, "is_polar": false, "nearest_neighbours_Å": {"H–O": 0.98, "C–F": 1.33, "C–O": 1.35}, "neighbours": {"C1, C2, C3, C4 and C5": "1 F at 1.33 to 1.34 Å and 2 C at 1.38 to 1.39 Å", "C6": "1 O at 1.35 Å and 2 C at 1.39 Å", "H": "1 O at 0.98 Å, facing 1 O at 1.80 Å (O–H···O 172°)", "O": "1 H at 0.98 Å and 1 C at 1.35 Å", "F1, F2, F3, F4 and F5": "1 C at 1.33 to 1.34 Å"}, "lowest_mixture_of_other_formulas": [{"formula": "CF4", "space_group": "C2/c", "share_of_atoms": 0.385, "formation_energy_eV_per_atom": -2.036, "structure_is_from": "the Materials Project"}, {"formula": "C", "share_of_atoms": 0.346}, {"formula": "HF", "space_group": "Cmc2_1", "share_of_atoms": 0.154, "formation_energy_eV_per_atom": -1.678, "structure_is_from": "our own calculations"}, {"formula": "CO2", "space_group": "Pa-3", "share_of_atoms": 0.115, "formation_energy_eV_per_atom": -1.384, "structure_is_from": "the Materials Project"}], "energy_above_that_mixture_meV_per_atom": 333}, "measured": ["Measured at 269 K: a = 13.073 Å, b = 4.929 Å, c = 10.163 Å and β = 107.31° (Das et al., Chemical Communications, 2005; COD 7100701). The relaxed volume is 10.5% smaller. In the measured cell, the relaxed fractional coordinates put every atom within 0.24 Å of its measured place.", "Measured: volume 11.60 Å³/atom (130 K, diffraction).", "Measured: volume 12.02 Å³/atom (269 K, diffraction)."], "structure": {"cell": {"a": 12.47, "b": 4.64, "c": 9.961, "beta": 103.83}, "sites": [["C", "4e", 0.1355, 0.0291, 0.4466], ["C", "4e", 0.1733, 0.2159, 0.5563], ["C", "4e", 0.2067, 0.678, 0.917], ["C", "4e", 0.2813, 0.1954, 0.633], ["C", "4e", 0.3148, 0.6948, -0.0057], ["C", "4e", 0.3542, -0.0084, 0.6042], ["H", "4e", 0.4834, 0.143, 0.7334], ["O", "4e", 0.4601, 0.532, 0.1784], ["F", "4e", 0.0327, 0.0493, 0.3705], ["F", "4e", 0.1063, 0.0868, 0.0889], ["F", "4e", 0.1714, 0.6404, 0.3123], ["F", "4e", 0.3173, 0.1217, 0.2382], ["F", "4e", 0.3829, 0.609, 0.4611]], "relaxed_in": "r²SCAN+rVV10", "before_relaxation": {"source": "a measured one from the Crystallography Open Database", "space_group": "P2_1/c", "cell": {"a": 13.073, "b": 4.929, "c": 10.163, "beta": 107.31}, "sites": [["C", "4e", 0.1406, 0.014, 0.4434], ["C", "4e", 0.1765, 0.1979, 0.5488], ["C", "4e", 0.2111, 0.6742, 0.9204], ["C", "4e", 0.2809, 0.191, 0.6299], ["C", "4e", 0.3154, 0.6786, 0.0026], ["C", "4e", 0.3528, 0.0039, 0.6088], ["H", "4e", 0.4814, 0.1629, 0.73], ["O", "4e", 0.4566, 0.5109, 0.1882], ["F", "4e", 0.0393, 0.0218, 0.3632], ["F", "4e", 0.1096, 0.1156, 0.0723], ["F", "4e", 0.1776, 0.6449, 0.318], ["F", "4e", 0.315, 0.1287, 0.2328], ["F", "4e", 0.3834, 0.6355, 0.4786]]}}, "notes_on_the_results": {"notes": ["Its volume ends 10% smaller than in the measured structure from which it began. The calculation leaves out thermal and zero-point expansion.", "The strongest bonds, judged by their lengths, form separate C₆HOF₅ groups, and the shortest contact between those is H–O at 1.80 Å. Between atoms other than H it is O–F at 2.73 Å.", "Another structure of this formula, in space group Cc, lies 3 meV per atom above the crystal, which counts as a tie, and has nearly the same volume.", "The relaxed crystal is itself among the listed phases, and the Materials Project or the COD lists a sample in its space group.", "No moments survive from a start with parallel spins.", "The band gap is indirect, from a point near k = (0, 0.44, 0) to Γ. The least direct gap lies at Γ. Here k is in the reciprocal axes of the conventional cell."]}, "run_times": {"relaxation_and_ground_state": ["The learned potential PET-MAD, first guess at the structure, which DFT may not use (52 atoms): 20 s on 4 vCPUs (AMD EPYC).", "r²SCAN+rVV10 single point (52 atoms, 18 k-points, spin-polarised): 13 s on 16 vCPUs (Intel Xeon).", "r²SCAN+rVV10 relaxation, 3 runs (52 atoms): from 14 s (18 k-points, 2 steps) to 63 s (18 k-points, 13 steps) on 16 vCPUs, summing to 91 s.", "r²SCAN+rVV10 single point with band energies, 3 runs (52 atoms, 18 k-points): from 10 s (bands at 16 k-points) to 24 s (bands at 61 k-points) on 16 vCPUs (Intel Xeon), summing to 56 s.", "Together these used 44 vCPU-minutes."]}}